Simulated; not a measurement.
{"formula": "ErTmW2N6", "space_group": "C2/c", "property": "effective masses", "method": {"name": "r²SCAN without spin–orbit coupling or phonons, as the bare bands' conductivity masses, averaged over each edge's carriers at 300 K", "program": "Our DFT code and BoltzTraP2 26.3.1", "known_error": "We have no test with 4f electrons in the core, and in our tests against HSE06 with spin–orbit coupling, r²SCAN's mean masses were 8% off for the electrons of 12 semiconductors and 13% off for the holes of nine, which were mostly too light."}, "notes": ["A carrier's mass is the harmonic mean over directions.", "The distance to the next band is the least at one k-point, among the states within 0.1 eV of the edge.", "Spin–orbit coupling on its heavy atoms can change the masses markedly.", "Real 4f levels, which are left out, can lie within the gap, and then take the place of a band edge.", "Coordinates of k are in the reciprocal axes of the conventional cell.", "The remaining notes are on the crystal's structure and ground state.", "Er and Tm are calculated as trivalent, with their 4f electrons held in the core, so those moments and levels are left out. Their PAW files are pslibrary's, regenerated with an added f projector that was set by agreement with VASP.", "Tm's empty 4f level may really lie below the conduction band, and narrow the gap.", "The gap in r²SCAN is usually too narrow, unless a real 4f level lies inside it.", "The ground state's values with spin–orbit coupling are our DFT code's without it, plus the changes that VASP finds in r²SCAN, since our DFT code can't add it with our PAW files that hold 4f electrons in the core."], "values": {"electron_mass_mₑ": 1.7, "electron_masses_by_direction_mₑ": {"at 20° from c": 1.2, "along b": 1.7, "at 20° from the normal to the bc plane": 3.4}, "electron_density_of_states_mass_mₑ": 3.7, "effective_density_of_conduction_states_at_300_K_per_cm3": 1.8e+20, "conduction_bottom_at": "near k = (0, 0.63, 0)", "distance_to_the_next_conduction_band_eV": 0.0, "hole_mass_mₑ": 1.1, "hole_masses_by_direction_mₑ": {"at 9° from c": 0.53, "at 9° from the normal to the bc plane": 1.9, "along b": 2.7}, "hole_density_of_states_mass_mₑ": 1.7, "effective_density_of_valence_states_at_300_K_per_cm3": 5.7e+19, "valence_top_at": "near k = (0, 0.12, 0)", "distance_to_the_next_valence_band_eV": 0.16}, "structure": {"cell": {"a": 10.991, "b": 9.379, "c": 6.184, "beta": 111.72}, "sites": [["Er", "4e", 0, 0.2102, 0.25], ["Tm", "4e", 0, 0.5882, 0.25], ["W", "8f", 0.2094, 0.0913, 0.7302], ["N", "8f", 0.1096, 0.3911, 0.152], ["N", "8f", 0.1326, 0.2611, 0.6594], ["N", "8f", 0.1418, 0.0074, 0.4343]], "relaxed_in": "r²SCAN", "starting_structure": "a calculated one from the Alexandria database"}, "ground_state": {"method": "r²SCAN", "program": "our DFT code", "energy_above_hull_meV_per_atom": 0, "magnetic_order_without_4f_moments": "none"}, "run_times": {"this_property": ["Our DFT code, r²SCAN single point with band energies, 5 runs (20 atoms, 36 k-points): from 9 s (bands at 258 k-points) to 45 s (bands at 320 k-points) on 16 vCPUs, summing to 1.9 min.", "Our DFT code, r²SCAN single point with band energies, 2 runs (20 atoms, 36 k-points): 21 s (bands at 2 k-points) and 23 s (bands at 14 k-points) on 4 vCPUs (Intel Xeon).", "BoltzTraP2, band interpolation and Boltzmann transport (20 atoms, 9 bands, 566 irreducible k-points): 24 s on 4 vCPUs (AMD EPYC).", "Together these used 35 vCPU-minutes."]}}